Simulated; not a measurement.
{"formula": "CaMnGe3", "space_group": "P6_3/mmc", "property": "magnetic ground state among collinear orders", "method": {"name": "r²SCAN", "program": "dft", "known_error": "On metals of V to Ni other than oxides and halides in our tests, it told rightly whether a magnet has a net moment or is an antiferromagnet in 82 of 96, made strong magnets' net moments 14% too large on average, and gave moments to 13 of 22 that have no magnetic order. Its competing phases and elements may have used any of our builds. Put on one zero, their energies agreed within 0.13 meV per atom in nine of ten, but about one magnetic run in fifty ended in another state."}, "notes": ["The moments are spins alone, and a site's is that within a sphere whose radius is about 0.4 of its atom's shortest bond.", "The polarisation is averaged over about 0.1 eV.", "Moments that are too large can reverse the polarisation's sign, as they do in iron.", "In our tests r²SCAN made most magnetic metals' net moments too large, a few by over half. A weak moment can be several times too large, and even a large one may not be real."], "caution": "Some of these results are doubtful; see the notes after them.", "values": {"magnetic_order": "ferromagnetic", "kind_of_order_is_decided_in_this_method": true, "net_moment_μB_per_formula_unit": 2.55, "magnetisation_T": 0.32, "site_moments_μB": {"Mn": 2.92, "Ge": -0.07}, "spin_polarisation_at_fermi_level_percent": 36, "list_of_orders": [{"order": "parallel spins", "energy_meV_per_magnetic_atom": 0}, {"order": "spins opposed in none of the Mn–Mn pairs at 2.90 Å and 1/3 at 6.09 Å", "energy_meV_per_magnetic_atom": 37}, {"order": "spins opposed in half of the Mn–Mn pairs at 2.90 Å and none at 6.09 Å", "energy_meV_per_magnetic_atom": 47}, {"order": "spins opposed in none of the Mn–Mn pairs at 2.90 Å and 2/3 at 6.09 Å", "energy_meV_per_magnetic_atom": 78}, {"order": "spins opposed in all of the Mn–Mn pairs at 2.90 Å and 2/3 at 6.09 Å", "energy_meV_per_magnetic_atom": 108}]}, "structure": {"cell": {"a": 6.088, "c": 5.796}, "sites": [["Ca", "2c", "1/3", "2/3", 0.25], ["Mn", "2a", 0, 0, 0], ["Ge", "6h", 0.8055, 0.611, 0.25]], "relaxed_in": "r²SCAN", "starting_structure": "a calculated one from the Alexandria database"}, "ground_state": {"method": "r²SCAN", "program": "dft", "energy_above_hull_meV_per_atom": 85}, "notes_on_the_results": {"notes": ["By their coarse meshes of k-points, the list's energies can be several meV off.", "This is the lowest state found from eight collinear starts. The list's distances and energies, per Mn, are from rougher runs with fewer k-points, on the structure relaxed from parallel spins. With the two compared states relaxed and with the full k-points, the best other state of short period (spins opposed in all of the pairs at 2.90 Å and 2/3 at 6.09 Å) lies 69 meV per Mn higher. An order that turns over less often, as with two layers up and two down, or unevenly, as with one spin in four, lies closer to parallel spins, at +33 meV per Mn with the full k-points, but isn't counted as the best other state. At least one more order whose period is longer than the shortest in its direction lies closer too, and isn't counted either. The list leaves out further states, from +104 up.", "The best other state, which lay at +108 meV per Mn in the rougher runs, has relaxed into a structure that differs from the ground state's by a strain of up to 2.0% and shifts of up to 0.03 Å. A start with parallel spins that is relaxed from there reaches no clearly lower form."]}}